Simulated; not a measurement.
{"what": "The passage of one Nb atom through monolayer h-BN with a four-atom hole (one B and its three neighbours).", "series": ["Metals through monolayer h-BN with a four-atom hole (one B and its three neighbours) (the metal changes)", "Nb through openings in monolayer h-BN (the opening changes)"], "method": "Plane-wave PAW DFT in our DFT code, with a smooth cutoff about 510 eV, Gaussian smearing of 0.01 eV, a dipole correction and a search for lower electronic states at each minimum and top. Structures, and every value that names no other method, are from r²SCAN+rVV10 on Γ alone, at its own lattice constant. The values of HSE06+rVV10, rev-vdW-DF2, RPBE are single points at those structures, and not their own minima or saddles. HSE06's rVV10 has our DFT code's own fitted damping. RPBE has no dispersion. The periodic cell is neutral, with one guest, and the sheet free-standing, with no substrate, metal film or field. Energies are static, with no zero-point or thermal terms, and with collinear spin and no spin–orbit coupling.", "search": "The learned potential PET-MAD-S 1.6 proposed the structures: it dropped the atom on up to ten spots of each face (or of one, where they're alike) and put it at 16 random places in the sheet, all within 3.1 Å of the defect's middle. The minima and tops given here were then relaxed in r²SCAN+rVV10, with every atom free and the cell fixed, the tops by a climbing elastic band. The atom was also dropped into the widest channel in r²SCAN+rVV10 itself. The path is the lowest over all those hops, which may be joined through copies by symmetry. Hops that looked far lower than the highest weren't climbed. No path was tried on which the atom stays behind in place of one of the sheet's, so a lower route may exist.", "lab_check": "The barriers are unchecked, as we found no measured one for a metal's passage through a known opening. Against related measurements, mostly on supported sheets or bulk crystals, r²SCAN+rVV10 missed two of our marks. Taking a top under the free atom's energy plus 0.3 eV as passable, it gave 4 of 5 reported outcomes (3 of them inferred with DFT's help), but not the only one that was blocked, Au at bilayer silica. For K on graphene it gave a binding 46% (0.46 eV) stronger, and a height just over 7% lower, than those on graphite, against marks of 25% and 7%. It met our marks on 6 bond lengths in graphene's holes (1.2% off on average; 4 are EXAFS fits of N-doped carbon powders) and on adatoms' sites and magnetism (5 of 6 right, but not Co's site).", "known_errors": "The search can miss a lower path or minimum. A second one, with other random starts and twice the effort, moved 5 of 58 random cases' barriers by over 0.1 eV: one down by 0.4 eV (53%), and four up by 8 to 14%. Another learned potential led DFT to a barrier over 0.1 eV lower in 2 of 27 (by 4 to 5%), and to such a deeper minimum in 1 of 28 (by 7% of its binding). Cells about twice as large moved 10 barriers by 0.05 eV on average (1.5% of their mean, but 45% of the smallest), and their binding energies by up to 7%, though the cases that depend most on the k-mesh weren't among them. In 4 cases VASP, on the same structures, differed by up to 0.02 eV in the barrier (at most 8%) and up to 0.13 eV in the binding energy (29% of that one).", "definitions": "A minimum counts if the guest has pulled none of the sheet's atoms from its place and lies within 3.9 Å of the defect's axis, or else only where no other was found. A landing is the lowest such one that an atom dropped from that side relaxed into, which can lie within the sheet, or at which the proposed paths stopped at over 0.5 Å from the middle on that side, if the way from there has the same top. A barrier is the path's top over that landing, so it leaves out the energy to get away again afterwards. The binding energy is the free atom's and the empty sheet's, less that of the deepest minimum that counts, which needn't lie on the path. A height is over the sheet's middle plane, as that lies about the atom. The solid metal is bcc Nb.", "empty_sheet": {"cell": "B35N33", "unstrained_lattice_constant_A": 2.499, "faces_are_alike": true, "widest_straight_channel_radius_to_the_nuclei_A": 2.35, "buckling_A": 0.0, "cell_moment_muB": {"r²SCAN+rVV10": 0.0, "HSE06+rVV10": 0.0, "rev-vdW-DF2": 0.0, "RPBE": 0.0}, "highest_filled_and_lowest_empty_level_from_the_upper_vacuum_eV": {"r²SCAN+rVV10": [-6.24, -2.05], "HSE06+rVV10": [-6.78, -1.82]}, "about": "This is the lowest form that was found from starts near the plain cut. One whose atoms have hopped to other sites could be lower.", "largest_move_as_the_opening_relaxed_A": 0.27}, "free_atom_moment_muB": {"r²SCAN+rVV10": 5.0, "HSE06+rVV10": 5.0, "rev-vdW-DF2": 5.0, "RPBE": 5.0}, "outcome": "From above the atom relaxes as far as it does from below, so no barrier was found on the way in. What holds it back is the depth of its minimum. In r²SCAN+rVV10 the opening holds the atom 2.2 eV more tightly than the perfect sheet does, so getting away costs more than passing.", "energies": {"barrier_from_above_eV": {"r²SCAN+rVV10": 0.0}, "binding_energy_eV": {"r²SCAN+rVV10": 3.17, "HSE06+rVV10": 3.24, "rev-vdW-DF2": 3.23, "RPBE": 2.3}, "deepest_minimum_over_the_solid_metal_eV": {"r²SCAN+rVV10": 3.59}, "deepest_minimum_over_an_adatom_on_the_perfect_sheet_eV": {"r²SCAN+rVV10": -2.24, "HSE06+rVV10": -2.31, "rev-vdW-DF2": -2.2, "RPBE": -1.83}}, "agreement": {"binding_energy": "The 4 functionals span 0.94 eV (30% of r²SCAN+rVV10's value), and agree on the sign."}, "landing_from_above": {"height_A": -0.0, "nearest_neighbours_A": {"B": [2.44, 2.44, 2.44, 2.44, 2.44, 2.45]}, "guest_hirshfeld_moment_muB": 3.01, "guest_bader_charge_e": 0.81, "largest_move_of_a_sheet_atom_A": 0.22, "cell_moment_muB": {"r²SCAN+rVV10": 5.0, "HSE06+rVV10": 5.0, "rev-vdW-DF2": 5.0, "RPBE": 5.0}, "highest_filled_and_lowest_empty_level_from_the_upper_vacuum_eV": {"r²SCAN+rVV10": [-3.71, -2.47], "HSE06+rVV10": [-4.15, -2.31]}}, "structures": {"about": "Cartesian positions in Å, from r²SCAN+rVV10, of the guest and of 24 of the sheet's atoms about its way.", "cell": [[14.996, 0.0, 0.0], [-7.498, 12.987, 0.0], [0.0, 0.0, 14.0]], "empty": ["B -1.00 2.13 0.00", "N -1.22 3.57 0.00", "B 2.49 -4.29 0.00", "B 1.34 -1.93 0.00", "N 2.48 -2.84 0.00", "B 2.34 -0.19 0.00", "N 3.70 -0.73 0.00", "B 1.00 2.13 0.00", "N 2.26 1.31 0.00", "B 0.00 4.34 0.00", "N 1.22 3.57 0.00", "B 3.76 -2.17 0.00", "B 4.96 -0.01 0.00", "B 3.61 2.09 0.00", "B 2.47 4.30 0.00", "N -3.70 -0.73 0.00", "B -3.76 -2.17 0.00", "N -2.48 -2.84 0.00", "B -2.34 -0.19 0.00", "B -3.61 2.09 0.00", "N -2.26 1.31 0.00", "B 0.00 -4.17 0.00", "B -1.34 -1.93 0.00", "N 0.00 -2.61 0.00"], "landing_from_above": ["Nb 0.01 0.00 0.00", "B -1.17 2.14 -0.01", "N -1.24 3.58 -0.01", "B 2.49 -4.31 0.00", "B 1.27 -2.09 0.00", "N 2.49 -2.86 0.00", "B 2.44 -0.05 0.00", "N 3.72 -0.72 0.00", "B 1.17 2.14 0.00", "N 2.45 1.42 0.00", "B 0.00 4.33 0.00", "N 1.24 3.58 0.00", "B 3.75 -2.16 0.00", "B 4.98 0.00 0.00", "B 3.73 2.15 0.00", "B 2.49 4.31 0.01", "N -3.72 -0.72 -0.01", "B -3.75 -2.16 0.00", "N -2.49 -2.86 0.00", "B -2.44 -0.06 -0.01", "B -3.73 2.15 -0.01", "N -2.45 1.41 -0.01", "B 0.00 -4.30 0.00", "B -1.27 -2.09 0.00", "N 0.00 -2.83 0.00"]}, "run_times": ["relaxation with r²SCAN+rVV10 in our DFT code (2 atoms): 4 s on 8 vCPUs (AMD EPYC).", "starting structures, relaxed by the learned potential PET-MAD-S 1.6 (68 atoms): 52 s on 4 vCPUs (AMD EPYC).", "r²SCAN+rVV10 relaxations in our DFT code, with searches for lower electronic states, 21 runs (68 to 69 atoms): 28 to 286 s each on 16 vCPUs (AMD EPYC, Intel Xeon).", "a search for resting places and paths, by the learned potential PET-MAD-S 1.6 (69 atoms): 124 s on 8 vCPUs (AMD EPYC).", "single points in our DFT code, with searches for lower electronic states, by r²SCAN+rVV10, rev-vdW-DF2, RPBE, 3 runs (1 to 69 atoms): 40 to 522 s each on 16 vCPUs (AMD EPYC, Intel Xeon).", "HSE06+rVV10 single point in our DFT code, started from r²SCAN+rVV10's, with searches for lower electronic states (69 atoms): 28 s on one H100.", "HSE06+rVV10 single point in our DFT code, started from r²SCAN+rVV10's, with searches for lower electronic states, 2 runs (1 to 68 atoms): 24 to 27 s each on one H200.", "r²SCAN+rVV10 relaxation of the solid metal in our DFT code (1 atoms): 13 s on 8 vCPUs (AMD EPYC)."]}